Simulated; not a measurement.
{"formula": "Sc4Rh3Ag", "space_group": "P4/mmm", "property": "optical response and colour of a metal", "method": {"name": "r²SCAN", "program": "dft", "known_error": "In our tests on 21 metals, its reflectance near 633 nm missed the measured one by 4 percentage points in the median, but by 19 to 28 in copper, TiN and AuAl₂, and in an earlier test by 38 in VN."}, "notes": ["The spectrum is that of independent particles, without local fields or spin–orbit coupling. The free electrons' damping isn't calculated, but taken as 0.1 eV. The transitions between bands are smeared by 0.1 eV, and their lifetimes, which would smooth peaks and dips, are left out.", "A reflectance is a flat surface's at normal incidence, and the colour is that of its mirror reflection in daylight. They and ε are means over polarisations. The film is free-standing and has that mean ε, and the sunlight is AM1.5G. The sphere is far smaller than the wavelength, and a value for a range is a mean over photon energy. The dip is the lowest clear local minimum from 390 to 750 nm, and its place is only rough.", "The lowest plasmon is taken as the first energy at which ε₁ rises through zero with an ε₂ under 2, or under 5 if that zero is sharp. The strongest peak of energy loss can lie far higher. Over 8 eV ε₁ often grazes zero, so the plasmon can be many eV wide, and another zero could have counted. Its energy hasn't been tested against measurement."], "values": {"unscreened_plasma_energy_of_free_electrons_eV": 4.5, "least_unscreened_plasma_energy_over_polarisations_eV": 4.4, "polarisation_of_plasmon_and_onset": "none, as they are those of the mean ε", "lowest_plasmon_eV": 11.3, "interband_onset_eV": null, "reflectance_percent": {"450 nm": 30, "550 nm": 43, "633 nm": 57, "650 nm": 59}, "permittivity_at_633_nm": {"ε1": -5.6, "ε2": 9.0}, "dip_in_reflectance": {"wavelength_nm": 450, "reflectance_percent": 30}, "interband_ε2": {"0.5 eV": 63, "0.75 eV": 49, "1 eV": 33, "1.25 eV": 23, "1.5 eV": 16, "2 eV": 8.4, "3 eV": 7.2, "5 eV": 11}, "plasmonic_quality_−ε1/ε2_at_633_nm": 0.62, "colour_CIELAB": {"L*": 72, "a*": 8, "b*": 17, "C*": 19}, "sunlight_absorbed_by_an_opaque_piece_percent": 41, "daylight_through_a_10_nm_film_percent": 49, "width_of_hyperbolic_range_eV": 0.0, "absorption_of_a_small_sphere_in_water_um2_per_um3": {"400 to 700 nm": 24, "700 to 1350 nm": 6.0}, "mean_interband_ε2_from_800_to_2500_nm": 35}, "structure": {"cell": {"a": 3.195, "c": 13.642}, "sites": [["Sc", "2g", 0, 0, 0.119], ["Sc", "2g", 0, 0, 0.3575], ["Rh", "1c", 0.5, 0.5, 0], ["Rh", "2h", 0.5, 0.5, 0.2407], ["Ag", "1d", 0.5, 0.5, 0.5]], "relaxed_in": "r²SCAN", "starting_structure": "a calculated one from the Alexandria database"}, "ground_state": {"method": "r²SCAN", "program": "dft", "energy_above_hull_meV_per_atom": 2, "magnetic_order": "none"}, "notes_on_the_results": {"notes": ["The free electrons' plasma energy is 4.50 eV (4.4 across c and 4.7 along c). The mean ε₁ first rises through zero at 2.37 eV, but with an ε₂ of 6.6 that is too damped to count as a plasmon. The lowest zero that is sharp, or has little loss, is the plasmon at 11.30 eV.", "Up to 8 eV, the mean ε₂ of the transitions between bands has a local peak of 19 at 4.4 eV. It is already over 1 at 0.3 eV, the lowest energy that is looked at, so no onset is given. A clear window, in which it stays under 1 just above the plasmon, is looked for only where the plasmon lies under 5 eV.", "At 633 nm, by axis, ε is −3.8 + 9.1i across c and −9.1 + 8.8i along c. Depending on the polarisation, it reflects 52% across c and 67% along c, a contrast of 16 points by the unrounded values.", "Between 0.5 and 5 eV, a small sphere of it in water absorbs with its most prominent peak at 2.30 eV, where its cross-section for each volume is 32 μm² per μm³ and ε is −2.8 + 5.5i for the polarisation that absorbs most. By 5 eV that cross-section has risen further, to 49. The sphere's plasmon needs ε₁ near −3.5 and a small ε₂.", "From 2.30 eV to 2.48 eV, ε₁ is negative for one polarisation and positive for another, and that is the widest of several such stretches. But to count as hyperbolic it has to be larger in size than ε₂ in both, and no such range is 0.05 eV wide. Within that stretch it comes nearest at 2.41 eV, where ε is 1.4 + 7.3i across c and −1.0 + 5.2i along c."]}, "run_times": {"this_property": ["r²SCAN single point with independent-particle optics (8 atoms, 400 k-points, 137 bands, k·p interpolation between the k-points): 1.7 min on 4 vCPUs (AMD EPYC)."]}}